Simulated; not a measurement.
{"formula": "NbOBr3", "space_group": "P-42_1m", "property": "Seebeck coefficient against doping and temperature", "of": {"carriers": "electrons"}, "method": {"name": "Boltzmann equation at a constant relaxation time, on r²SCAN's bands with spin–orbit coupling and without rVV10", "program": "The DFT code and BoltzTraP2 26.3.1", "known_error": "In our only tests with gaps over 1 eV in r²SCAN, on three oxides and TiCoSb, whose gaps reach 2.2 eV, it fell short of all 14 measured coefficients, typically by a third. Our checks add no k-points between the lines that a note describes, so a value can occasionally be off by several times what they show, above all where many bands cross near an edge, as in a supercell."}, "notes": ["Each mass is that of one parabolic band with as many electrons and the same conductivity or Seebeck coefficient.", "The values without an axis are for grains of all orientations side by side.", "While one sign of carrier conducts, the coefficient depends on how the relaxation time changes with energy, and not on its length. The second set of values has scattering in proportion to the density of states, which in doped crystals missed measurements by more, nearly always falling short, and sometimes had the wrong sign.", "Doping only moves the Fermi level in the static crystal's bands, which is crude at 10²¹ per cm³. Phonon drag and polarons are left out, and whether the crystal can be so doped or so heated isn't calculated.", "The remaining notes are on the crystal's structure and ground state.", "The gap of a halide in r²SCAN+rVV10 is typically 25 to 35% too narrow, by our tests."], "caution": "Some of these results are doubtful; see the notes after them.", "structure": {"cell": {"a": 11.576, "c": 3.884}, "sites": [["Nb", "4e", 0.1255, 0.6255, 0.204], ["O", "4e", 0.1153, 0.6153, 0.7458], ["Br", "4e", 0.3933, 0.8933, 0.7381], ["Br", "8f", 0.1058, 0.8346, 0.2532]], "relaxed_in": "r²SCAN+rVV10", "starting_structure": "a calculated one from the Materials Project"}, "values": {"net_doping_per_cm3": [1e+18, 1e+19, 1e+20, 1e+21], "seebeck_coefficient_microvolt_per_K": {"300 K": [-690, -491, -294, -109], "600 K": [-761, -563, -365, -172], "900 K": [-808, -610, -412, -218]}, "seebeck_coefficient_with_scattering_by_density_of_states_microvolt_per_K": {"300 K": [-645, -447, -251, -74], "600 K": [-729, -530, -333, -146], "900 K": [-793, -595, -398, -211]}, "seebeck_coefficient_by_axis_microvolt_per_K": {"a": {"300 K": [-683, -485, -288, -103], "600 K": [-759, -561, -363, -173], "900 K": [-806, -608, -410, -217]}, "c": {"300 K": [-711, -513, -316, -127], "600 K": [-766, -568, -369, -170], "900 K": [-814, -616, -418, -223]}}, "conductivity_over_relaxation_time_1e18_per_ohm_m_s": {"300 K": [0.0046, 0.046, 0.45, 3.8], "600 K": [0.0032, 0.032, 0.31, 2.7], "900 K": [0.0025, 0.025, 0.25, 2.3]}, "conductivity_over_relaxation_time_by_axis_1e18_per_ohm_m_s": {"a": {"300 K": [0.0052, 0.052, 0.51, 4.1], "600 K": [0.0035, 0.035, 0.34, 2.9], "900 K": [0.0027, 0.027, 0.27, 2.4]}, "c": {"300 K": [0.0033, 0.033, 0.33, 3.2], "600 K": [0.0026, 0.026, 0.26, 2.3], "900 K": [0.002, 0.02, 0.2, 1.9]}}, "fermi_level_above_the_conduction_band_bottom_eV": {"300 K": [-0.15, -0.09, -0.03, 0.05], "600 K": [-0.36, -0.24, -0.12, 0.02], "900 K": [-0.58, -0.4, -0.22, -0.03]}, "conductivity_mass_in_electron_masses": {"300 K": [6.2, 6.2, 6.3, 7.5], "600 K": [8.9, 8.9, 9.0, 10], "900 K": [11, 11, 11, 13]}, "seebeck_mass_in_electron_masses": {"300 K": [4.6, 4.6, 4.5, 4.0], "600 K": [4.0, 4.0, 4.0, 3.7], "900 K": [3.8, 3.8, 3.8, 3.7]}, "highest_power_factor_over_relaxation_time_1e10_W_per_m_K2_s": {"300 K": 5.5, "600 K": 8.2, "900 K": 11}, "doping_at_that_power_factor_per_cm3": {"300 K": 4e+20, "600 K": 9e+20, "900 K": 1e+21}, "seebeck_coefficient_at_that_power_factor_microvolt_per_K": {"300 K": -174, "600 K": -184, "900 K": -218}, "gap_of_these_bands_eV": 2.19}, "ground_state": {"method": "r²SCAN+rVV10", "program": "dft", "energy_above_hull_meV_per_atom": 0, "magnetic_order": "none"}, "notes_on_the_results": {"notes": ["The electrons are so heavy that they may hop rather than move in bands, which the calculation assumes.", "The bands have a gap of 2.19 eV, against a gap of 2.24 eV without spin–orbit coupling.", "Within 0.3 eV of their bottom, the conduction bands have minima at Γ (one valley), at X (2 valleys, 0.07 eV higher), at a point near k = (0, 0, 0.12) (2 valleys, in one spin–orbit branch, 0.16 eV higher), at Γ (one valley, in one spin–orbit branch, 0.17 eV higher) and further off at other points. Here k is in the reciprocal axes of the conventional cell. Valleys with a barrier of under 15 meV between them count as one. Where the coupling parts the spins, a valley that is named for a point may lie beside it. Where two bands cross, the interpolation can make the crossing look like a valley.", "The sums count the calculated bands' states within 1.2 eV of the band edges, with BoltzTraP2's limit on the Fermi function's argument (fd._FD_XMAX) set to 60. For the second set, our script finds the mean squared velocity at each energy in bins of 0.005 meV, on up to eight randomly shifted k-meshes.", "BoltzTraP2 interpolated the bands from 188 k-points that symmetry leaves distinct, and misses further points near the edges by about 2 meV. The crystal's lattice planes lie up to 11.6 Å apart, so each k-point near a band edge was put on a line of 16 across the zone, at right angles to those planes. As a check, the sums were repeated with lines of half as many, with other random shifts. That changes the given tables of Seebeck coefficients and conductivities by 4% or less, with a coefficient's size taken as at least 86 μV/K and at most 500.", "The highest power factor is sought among the dopings of 10¹⁷ to 10²¹ per cm³ that give the coefficient the carriers' own sign, and leave the Fermi level within 0.5 eV of the gap. At 900 K it is still rising at one of those limits."]}, "run_times": {"this_property": ["r²SCAN single point, 2 runs (20 atoms): 10 s (16 k-points) and 28 s (80 k-points) on 4 vCPUs (AMD EPYC).", "r²SCAN single point with band energies (20 atoms, 16 k-points, bands at 39 k-points): 14 s on 16 vCPUs (AMD EPYC).", "r²SCAN single point with band energies (20 atoms, 16 k-points, bands at 3 k-points): 17 s on 4 vCPUs (AMD EPYC).", "r²SCAN+SOC single point with band energies, 2 runs (20 atoms, 16 k-points): 32 s (bands at 18 k-points) and 55 s (bands at 39 k-points) on 16 vCPUs.", "r²SCAN+SOC single point with band energies (20 atoms, 16 k-points, bands at 161 k-points): 6.4 min on 16 vCPUs (Intel Xeon).", "BoltzTraP2, band interpolation and Boltzmann transport, 2 runs (20 atoms, 64 bands): 25 s (92 irreducible k-points) and 28 s (188 irreducible k-points) on 4 vCPUs (AMD EPYC).", "BoltzTraP2, band interpolation and search for valleys (20 atoms, 64 bands, 33 irreducible k-points): 2 s on 4 vCPUs (Intel Xeon).", "Together these used 2.3 vCPU-hours."]}}